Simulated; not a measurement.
{"material": "amorphous SiO₂/largely crystalline HfO₂ with an oxide layer of U, at 10.9×10¹⁴ cations/cm²", "family": "thinner and thicker dipole layers between amorphous silica and largely crystalline hafnia", "design": {"dopant": "U", "codopant": null, "share": 50, "cations": 12}, "added_cations_1e14_per_cm2": {"U": 10.88}, "method": "Learned potentials made this structure. NEP89 quenched the two films, and PET-MAD relaxed them, and then, with every mass set to 25 u, melted the middle of the stack at 5000 K, held it at 3200 K for 4.5 ps, cooled it to 1400 K in 9 ps and then to 100 K, and relaxed it. r²SCAN at 500 eV (PAW, Γ point, dipole correction) then relaxed it for up to 12 steps, towards 0.12 eV/Å. Atoms tagged 0 stayed where the potentials put them, and those tagged 2 moved as one body. The undoped stacks' and crystalline oxides' values were calculated beforehand in the DFT code, with the same PAW files. A threshold shift is the vacuum step of a blank, which is the same stack with a layer of HfO₂, less this stack's. The blank's layer has as many cations as this one. What HSE06 adds to the blank is taken from a blank with eight. No cell was tested for whether bonds still join the silica to the hafnia.", "check_against_measurements": "At this dose the method failed its check. With La, Al and Y, mean shifts from the blank were 0.37 V off, where predicting no shift gives 0.29, though the three came out in the measured order. From the stack with no layer, which wasn't the check's zero, they were 0.20 V off. The measured values were interpolated or scaled from other doses, and the other elements and quantities are unchecked at this one. No measured shift was compared for U.", "limits": "There is no silicon channel, gate metal or fixed charge, and the layer was put at the interface by hand. The potentials have no explicit long-range electrostatics. PET-MAD's energies favour large dipoles more than r²SCAN's do, so it probably exaggerates differences between layers. The slab's free faces can set its gap. The melt's height is fixed by an assumed volume for each oxide, which the added thickness mostly repeats.", "note": "This is one small glass. Its step scatters from glass to glass by 0.6 to 1.2 V, depending on the layer, so only the mean of many is a prediction. A state's shares are as the DFT code divides it among the atoms, and another division would give other shares.", "zero_of_the_shifts": "The blank only adds HfO₂ to HfO₂, which should shift nothing, yet its vacuum step lies 0.41 ± 0.05 V from that of the stack with no layer, for an unknown cause. So the zero of these shifts is unsure by about that much, and those from the blank were mostly more negative than the measured ones. This layer's mean shift is negative from the blank and positive from the stack with no layer, so the calculation doesn't show which way it moves a threshold.", "threshold_shift_of_all_cells_V": {"mean": -0.301, "standard_error": 0.068, "cells": 117, "mean_from_the_stack_with_no_layer": 0.096}, "r2SCAN": {"vacuum_step_hafnia_less_silica_eV": -2.245, "slab_gap_eV": 1.627, "highest_filled_state_shares": {"O": 0.76, "Si": 0.01, "Hf": 0.0, "U": 0.23}, "lowest_empty_state_shares": {"O": 0.11, "Si": 0.0, "Hf": 0.01, "U": 0.88}, "threshold_shift_V": 0.808, "largest_force_left_eV_per_angstrom": 0.112, "dopants": {"U": {"effective_coordination_number": 4.2, "oxygen_bond_angstrom": 1.978, "share_of_its_oxygens_on_Si": 0.31, "share_of_its_oxygens_on_Hf": 0.25}}, "Si_O_Si_bridges": 39, "oxygens_on_one_Si": 18, "O_O_bonds": 0}, "structure_from_the_learned_potentials": {"cell_angstrom": [10.5, 10.5, 32.0], "elements": "O O O O Si O Si O O O O O Si O O Si Si Si O Si Si O O O Si O Si O O Si O O O Si O O O O O Si Si O O Si O O O O O Si Si O O O O O O Si Si O Si O O O Si Si O O Si O O Si O Hf Hf O O O O O O O O O O O O Hf O O Hf Hf O O O Hf Hf O O Hf O Hf Hf O Hf Hf Hf Hf O O Hf O Hf O O O O O O O O O O Hf O O O O Hf Hf Hf Hf O O O O Hf O Hf O O Hf O O O O O O O O O O O O O U O O O O O O O U O O U O U O O O U U O O O O U O O O O U U O O U U O U O", "tags": "010011110010000101000110111100010010000011101100100010111111000110101101212112222211122112221222111211121121112222121111211121222112122222212111111111111111111111111111111111111111111111111111", "positions_angstrom": [[7.958, 3.794, 7.419], [6.374, 8.842, 9.828], [5.118, 6.359, 5.119], [9.864, 5.05, 5.868], [3.116, 9.206, 9.393], [0.695, 2.99, 9.524], [0.013, 9.467, 13.882], [8.272, 9.522, 11.743], [9.252, 0.925, 7.57], [0.346, 1.408, 5.437], [5.715, 5.918, 10.641], [6.62, 9.999, 7.433], [1.799, 3.466, 8.381], [5.679, 4.941, 7.208], [5.818, 0.955, 5.26], [0.558, 3.31, 11.126], [1.825, 1.175, 6.115], [7.054, 10.028, 10.758], [1.164, 7.209, 6.326], [4.845, 2.131, 5.81], [5.746, 4.946, 5.575], [6.411, 3.575, 9.46], [2.402, 9.192, 20.713], [1.703, 10.051, 6.12], [6.852, 2.046, 15.16], [2.234, 6.362, 17.263], [8.86, 5.489, 11.381], [10.231, 9.59, 21.263], [5.318, 7.782, 7.448], [0.31, 5.913, 6.9], [3.46, 8.271, 5.774], [4.807, 3.648, 11.424], [8.858, 8.914, 8.599], [5.643, 9.071, 8.382], [3.824, 7.891, 9.957], [2.117, 8.838, 8.199], [7.311, 4.863, 5.11], [4.976, 3.59, 5.059], [1.847, 2.175, 7.403], [2.095, 8.552, 6.6], [9.505, 7.528, 9.217], [1.263, 9.241, 14.938], [4.126, 4.463, 19.339], [9.296, 1.217, 5.941], [7.024, 2.27, 16.77], [3.151, 3.806, 9.248], [4.357, 10.012, 8.7], [9.771, 6.56, 7.925], [7.764, 0.363, 18.572], [6.4, 3.652, 7.892], [5.002, 7.804, 5.848], [8.697, 2.614, 5.365], [0.264, 8.038, 10.128], [8.28, 0.032, 5.391], [4.209, 1.818, 16.918], [3.695, 7.665, 15.561], [3.106, 5.637, 11.272], [9.04, 0.028, 8.9], [3.958, 5.959, 19.888], [2.116, 3.307, 11.635], [6.719, 10.214, 5.796], [3.318, 1.574, 5.537], [5.481, 2.404, 7.321], [5.428, 2.456, 14.551], [0.646, 9.504, 10.757], [8.514, 4.124, 5.922], [2.204, 9.921, 10.504], [6.064, 8.851, 5.171], [6.162, 4.34, 10.834], [0.513, 9.427, 12.366], [1.253, 4.799, 7.632], [3.312, 4.087, 10.883], [6.182, 2.559, 25.118], [5.752, 0.957, 21.438], [7.646, 2.556, 26.51], [6.866, 2.375, 22.529], [9.931, 4.325, 23.385], [0.928, 6.059, 25.121], [0.929, 9.564, 25.117], [0.931, 2.562, 25.127], [8.904, 9.572, 24.92], [3.692, 7.813, 26.877], [9.685, 0.824, 23.247], [4.789, 4.596, 16.3], [5.128, 9.657, 17.343], [6.499, 4.305, 26.94], [3.656, 9.573, 24.921], [8.908, 9.477, 22.769], [10.43, 4.251, 14.746], [3.691, 4.311, 26.887], [5.068, 7.807, 25.411], [7.651, 6.056, 26.509], [8.374, 4.038, 18.597], [1.254, 7.812, 26.93], [8.907, 2.56, 24.928], [5.062, 0.809, 25.41], [2.658, 2.562, 22.883], [2.386, 4.48, 23.195], [8.996, 1.924, 20.876], [10.313, 0.812, 25.412], [2.286, 7.756, 22.9], [6.131, 8.088, 21.438], [0.469, 1.054, 20.903], [6.504, 7.807, 26.936], [3.373, 9.598, 22.838], [3.716, 2.418, 19.227], [7.651, 9.561, 26.506], [8.922, 2.69, 22.694], [2.201, 1.279, 19.819], [10.33, 1.5, 19.002], [2.401, 6.059, 26.506], [6.178, 9.558, 25.121], [2.399, 2.56, 26.515], [8.938, 4.311, 26.884], [7.084, 0.395, 14.901], [1.247, 0.809, 26.939], [6.0, 6.879, 17.275], [2.051, 0.544, 22.694], [5.234, 6.081, 21.041], [10.158, 6.672, 16.749], [8.938, 0.809, 26.885], [8.082, 2.743, 14.364], [5.072, 4.529, 23.231], [3.609, 5.961, 22.858], [6.496, 0.809, 26.936], [2.699, 6.054, 20.952], [3.689, 0.812, 26.883], [1.25, 4.313, 26.941], [10.316, 7.812, 25.408], [6.052, 4.005, 21.514], [3.976, 9.376, 19.155], [10.315, 4.309, 25.416], [6.346, 2.631, 20.031], [8.906, 6.062, 24.924], [8.943, 7.813, 26.877], [3.658, 6.057, 24.924], [2.4, 9.564, 26.505], [3.656, 2.564, 24.929], [5.063, 4.306, 25.415], [10.129, 7.83, 23.277], [6.18, 6.055, 25.125], [9.057, 6.044, 22.798], [7.764, 5.782, 15.331], [0.833, 2.648, 21.993], [1.613, 1.723, 15.277], [10.288, 0.117, 9.942], [2.547, 9.59, 17.763], [3.63, 8.239, 12.78], [6.541, 7.804, 12.645], [3.907, 7.34, 19.106], [6.463, 8.349, 15.244], [8.595, 6.593, 10.203], [6.041, 10.454, 11.949], [10.346, 2.414, 12.279], [0.549, 7.682, 19.293], [9.527, 6.296, 14.805], [0.467, 4.848, 18.697], [8.139, 6.782, 19.517], [9.84, 0.425, 14.161], [10.252, 4.728, 11.1], [8.51, 8.429, 17.425], [7.168, 10.005, 21.845], [2.852, 4.1, 14.42], [1.844, 7.836, 16.317], [4.9, 7.784, 23.19], [5.072, 5.892, 13.732], [9.614, 5.973, 18.866], [4.8, 0.753, 19.523], [7.142, 9.372, 13.535], [10.278, 6.163, 21.195], [6.128, 8.667, 19.496], [4.09, 2.625, 21.396], [10.162, 2.392, 14.446], [4.546, 7.087, 11.759], [4.744, 0.701, 23.238], [4.69, 9.55, 21.305], [0.85, 6.751, 14.488], [9.23, 8.524, 14.257], [5.461, 6.342, 15.531], [9.839, 2.142, 16.549], [7.741, 7.601, 22.486], [7.727, 0.576, 9.718], [9.006, 6.208, 12.811], [6.845, 9.0, 17.451], [1.12, 7.749, 21.139], [2.132, 2.717, 17.727], [7.875, 4.675, 21.855], [3.58, 2.963, 15.576], [8.173, 2.177, 18.576], [7.602, 4.438, 11.55], [1.104, 1.06, 17.385], [0.087, 10.084, 17.138]]}, "structure_after_r2SCAN": {"cell_angstrom": [10.5, 10.5, 32.0], "elements": "O O O O Si O Si O O O O O Si O O Si Si Si O Si Si O O O Si O Si O O Si O O O Si O O O O O Si Si O O Si O O O O O Si Si O O O O O O Si Si O Si O O O Si Si O O Si O O Si O Hf Hf O O O O O O O O O O O O Hf O O Hf Hf O O O Hf Hf O O Hf O Hf Hf O Hf Hf Hf Hf O O Hf O Hf O O O O O O O O O O Hf O O O O Hf Hf Hf Hf O O O O Hf O Hf O O Hf O O O O O O O O O O O O O U O O O O O O O U O O U O U O O O U U O O O O U O O O O U U O O U U O U O", "tags": "010011110010000101000110111100010010000011101100100010111111000110101101212112222211122112221222111211121121112222121111211121222112122222212111111111111111111111111111111111111111111111111111", "positions_angstrom": [[7.958, 3.794, 7.419], [6.354, 8.856, 9.843], [5.118, 6.359, 5.119], [9.864, 5.05, 5.868], [3.106, 9.22, 9.388], [0.651, 3.006, 9.476], [-0.109, 9.488, 13.843], [8.231, 9.502, 11.748], [9.252, 0.925, 7.57], [0.346, 1.408, 5.437], [5.682, 5.916, 10.659], [6.62, 9.999, 7.433], [1.799, 3.466, 8.381], [5.679, 4.941, 7.208], [5.818, 0.955, 5.26], [0.507, 3.33, 11.057], [1.825, 1.175, 6.115], [7.043, 10.048, 10.742], [1.164, 7.209, 6.326], [4.845, 2.131, 5.81], [5.746, 4.946, 5.575], [6.389, 3.582, 9.462], [1.82, 9.635, 20.599], [1.703, 10.051, 6.12], [6.74, 2.105, 15.132], [1.786, 6.394, 17.265], [8.813, 5.509, 11.349], [9.648, 10.036, 21.175], [5.318, 7.782, 7.448], [0.31, 5.913, 6.9], [3.46, 8.271, 5.774], [4.777, 3.638, 11.427], [8.858, 8.914, 8.599], [5.643, 9.071, 8.382], [3.784, 7.894, 9.972], [2.117, 8.838, 8.199], [7.311, 4.863, 5.11], [4.976, 3.59, 5.059], [1.847, 2.175, 7.403], [2.095, 8.552, 6.6], [9.494, 7.525, 9.204], [1.095, 9.284, 14.919], [3.722, 4.907, 19.412], [9.296, 1.217, 5.941], [6.969, 2.368, 16.725], [3.137, 3.8, 9.261], [4.357, 10.012, 8.7], [9.771, 6.56, 7.925], [7.091, 0.645, 18.844], [6.4, 3.652, 7.892], [5.002, 7.804, 5.848], [8.697, 2.614, 5.365], [0.255, 8.025, 10.122], [8.28, 0.032, 5.391], [4.211, 2.458, 17.268], [3.327, 7.784, 15.731], [3.065, 5.616, 11.295], [9.038, 0.027, 8.891], [3.398, 6.434, 19.81], [2.049, 3.3, 11.606], [6.719, 10.214, 5.796], [3.318, 1.574, 5.537], [5.481, 2.404, 7.321], [5.247, 2.515, 14.698], [0.631, 9.493, 10.746], [8.514, 4.124, 5.922], [2.186, 9.924, 10.502], [6.064, 8.851, 5.171], [6.126, 4.344, 10.832], [0.458, 9.404, 12.352], [1.253, 4.799, 7.632], [3.277, 4.065, 10.892], [5.507, 3.031, 25.038], [5.141, 1.417, 21.402], [6.971, 3.029, 26.431], [6.248, 2.862, 22.44], [9.29, 4.768, 23.295], [0.253, 6.532, 25.042], [0.254, 10.036, 25.038], [0.256, 3.034, 25.048], [8.229, 10.044, 24.841], [3.018, 8.285, 26.797], [9.072, 1.308, 23.164], [4.327, 4.951, 16.279], [4.687, 10.037, 17.278], [5.824, 4.777, 26.86], [2.981, 10.046, 24.842], [8.322, 9.944, 22.684], [10.222, 4.312, 14.42], [3.016, 4.783, 26.808], [4.394, 8.28, 25.332], [6.976, 6.528, 26.43], [7.969, 4.287, 18.509], [0.579, 8.284, 26.85], [8.232, 3.032, 24.849], [4.388, 1.282, 25.33], [2.099, 3.039, 22.774], [1.79, 4.944, 23.108], [8.497, 2.429, 20.8], [9.638, 1.284, 25.333], [1.662, 8.228, 22.81], [5.534, 8.558, 21.434], [-0.016, 1.499, 20.822], [5.829, 8.279, 26.856], [2.745, 10.059, 22.766], [3.24, 2.867, 19.108], [6.976, 10.033, 26.427], [8.247, 3.156, 22.638], [1.64, 1.755, 19.682], [9.716, 1.601, 18.864], [1.726, 6.532, 26.427], [5.503, 10.031, 25.042], [1.724, 3.033, 26.436], [8.264, 4.783, 26.804], [6.887, 0.442, 15.0], [0.572, 1.281, 26.86], [5.706, 7.194, 17.26], [1.428, 0.999, 22.55], [4.621, 6.62, 21.0], [9.755, 6.859, 16.77], [8.263, 1.281, 26.806], [7.924, 2.695, 14.211], [4.457, 5.004, 23.129], [2.989, 6.428, 22.777], [5.821, 1.282, 26.856], [2.114, 6.544, 20.845], [3.014, 1.284, 26.804], [0.575, 4.785, 26.862], [9.641, 8.284, 25.329], [5.38, 4.495, 21.366], [3.534, 9.774, 19.109], [9.64, 4.781, 25.336], [5.797, 3.037, 19.963], [8.231, 6.534, 24.845], [8.268, 8.285, 26.798], [2.983, 6.529, 24.844], [1.725, 10.036, 26.426], [2.981, 3.036, 24.85], [4.388, 4.778, 25.336], [9.52, 8.286, 23.194], [5.505, 6.527, 25.045], [8.434, 6.493, 22.71], [7.485, 5.911, 15.237], [0.349, 3.145, 21.823], [1.482, 1.687, 15.304], [10.279, 0.113, 9.94], [2.138, 10.036, 17.719], [3.621, 8.348, 12.703], [6.451, 7.867, 12.734], [3.311, 7.735, 18.909], [6.126, 8.566, 15.199], [8.552, 6.603, 10.17], [6.055, 10.529, 11.951], [10.247, 2.372, 12.129], [0.119, 7.99, 19.173], [9.309, 6.308, 14.782], [0.098, 5.016, 18.866], [7.744, 7.069, 19.241], [9.63, 0.421, 14.031], [10.211, 4.748, 11.088], [8.091, 8.922, 17.31], [6.563, 10.475, 21.825], [2.639, 3.95, 14.305], [1.487, 7.954, 16.444], [4.262, 8.252, 23.159], [4.79, 5.996, 13.761], [9.223, 6.133, 18.846], [4.21, 1.154, 19.544], [7.09, 9.46, 13.536], [9.707, 6.612, 21.13], [5.564, 8.988, 19.463], [3.566, 3.076, 21.339], [10.051, 2.416, 14.239], [4.475, 7.088, 11.757], [4.08, 1.176, 23.178], [4.092, 9.979, 21.272], [0.641, 6.779, 14.63], [9.098, 8.538, 14.227], [5.21, 6.587, 15.527], [9.706, 2.352, 16.244], [7.166, 8.071, 22.41], [7.729, 0.585, 9.714], [8.938, 6.272, 12.762], [6.407, 9.403, 17.392], [0.517, 8.22, 21.045], [1.849, 3.021, 17.517], [7.225, 5.172, 21.748], [3.397, 3.102, 15.666], [7.654, 2.429, 18.711], [7.572, 4.447, 11.545], [0.726, 1.253, 17.314], [-0.25, 10.256, 16.948]]}, "run_times": ["melt and quench of 2 cells with the learned potential PET-MAD, 64 runs (192 atoms): 3,184 to 7,906 s each on 4 vCPUs (AMD EPYC, Intel Xeon).", "r²SCAN relaxation, 128 runs (192 atoms): 1,016 to 10,690 s each on 16 vCPUs (AMD EPYC, Intel Xeon).", "HSE06 single point, 4 runs (192 atoms): 844 to 1,442 s each on 16 vCPUs (AMD EPYC)."]}